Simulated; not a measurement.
{"formula": "H3PO4", "space_group": "P2_1/c", "property": "spin–orbit splittings at the band edges", "method": {"name": "r²SCAN with spin–orbit coupling", "program": "dft", "known_error": "In our tests on 11 semiconductors with no atom heavier than tellurium, r²SCAN's split-off energies were typically 5% under the measured ones (in Carrier and Wei, arXiv:cond-mat/0403409), while its gaps are usually too narrow, and its spin splittings have had only one test against measurement (Sakano et al., arXiv:1205.3005)."}, "notes": ["The bands, and so the gap, were made self-consistent with spin–orbit coupling, with no atom moved.", "The crystal has an inversion, which with time reversal keeps every level twofold, so no band's spins are split.", "The remaining notes are on the crystal's structure and ground state.", "In a crystal of molecules, the gap in r²SCAN+rVV10 was typically 35 to 45% narrower than by G₀W₀ in our tests."], "structure": {"cell": {"a": 5.626, "b": 4.752, "c": 11.34, "beta": 94.64}, "sites": [["H", "4e", 0.0297, 0.1471, 0.3235], ["H", "4e", 0.226, 0.0607, 0.962], ["H", "4e", 0.355, 0.0174, 0.6731], ["P", "4e", 0.2936, 0.6857, 0.8628], ["O", "4e", 0.1841, 0.113, 0.3747], ["O", "4e", 0.2098, 0.6799, 0.2467], ["O", "4e", 0.2231, 0.6442, 0.4722], ["O", "4e", 0.4321, 0.155, 0.6196]], "relaxed_in": "r²SCAN+rVV10", "starting_structure": "a calculated one from the Materials Project"}, "values": {"r²SCAN_gap_without_the_coupling_eV": 6.76, "r²SCAN_gap_with_the_coupling_eV": 6.76, "valence_top_at": "Γ", "conduction_bottom_at": "Γ", "valence_spin_splitting_meV": 0, "valence_spin_splitting_coefficient_α_eV_Å": 0, "conduction_spin_splitting_meV": 0, "conduction_spin_splitting_coefficient_α_eV_Å": 0}, "ground_state": {"method": "r²SCAN+rVV10", "program": "dft", "energy_above_hull_meV_per_atom": 0, "magnetic_order": "none"}, "notes_on_the_results": {"notes": ["Without the coupling, neither edge is a threefold level that lies clear of the other bands, so no split-off energy is given."]}, "run_times": {"this_property": ["r²SCAN single point (32 atoms, 32 k-points): 10 s on 4 vCPUs (AMD EPYC).", "r²SCAN single point (32 atoms, 128 k-points): 11 s on 16 vCPUs (AMD EPYC).", "r²SCAN single point with band energies (32 atoms, 32 k-points, bands at 92 k-points): 9 s on 16 vCPUs (AMD EPYC).", "r²SCAN single point with band energies (32 atoms, 32 k-points, bands at 5 k-points): 9 s on 4 vCPUs (AMD EPYC).", "r²SCAN+SOC single point with band energies (32 atoms, 32 k-points, with a search for the band edges over many further k-points): 11 s on 16 vCPUs (AMD EPYC).", "Together these used 9.5 vCPU-minutes."]}}